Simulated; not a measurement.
{"formula": "K5NaF6", "space_group": "C2/m", "property": "orbital make-up of the electronic states", "method": {"name": "r²SCAN, with Löwdin's projections of the states", "program": "our DFT code", "known_error": "In our tests on 61 crystals, our DFT code and VASP agreed within 0.05 eV on a centre and 1 point on a share nine times in ten, but another choice of orbitals often changes a share by 10 to 60% of itself, and typically moves a centre by 0.1 eV, or by 0.3 for an early metal's d and 0.7 for a metal's p."}, "notes": ["Our DFT code projects the states on free atoms' orbitals, made orthogonal by Löwdin's method, and our own script averages over energy, so counts and shares are approximate.", "A shell's centre is the mean energy of the middle 80% of its filled states, over all its element's atoms, and its marks are the means around their 10% and 90% points. Its count includes its share of the bonds, so a formally empty shell has one too.", "What a shell has below the lowest energy that is counted, as in the 2s bands of N, O and F, is left out, so its count can be short.", "Energies are from the valence-band top, and states are counted down to −12 eV, or −17 for K 3p. A shell may have gaps between its marks, so its centre is a mean and needn't be a level. Weight in a distant band can pull a mark far out, and the centre too.", "The shares of the highest filled and the lowest empty state are means over any states that are degenerate with them. Those within 0.3 eV can differ, since a flatter band nearby can outweigh that state.", "The remaining notes are on the crystal's structure and ground state.", "The gap of a halide in r²SCAN is typically 25 to 35% too narrow, by our tests."], "caution": "Some of these results are doubtful; see the notes after them.", "structure": {"cell": {"a": 6.388, "b": 11.061, "c": 6.37, "beta": 109.56}, "sites": [["K", "2a", 0, 0, 0], ["K", "4g", 0, 0.3328, 0], ["K", "4h", 0, 0.1667, 0.5], ["Na", "2d", 0, 0.5, 0.5], ["F", "4i", 0.2679, 0, 0.7359], ["F", "8j", 0.2364, 0.3435, 0.7394]], "relaxed_in": "r²SCAN", "starting_structure": "a calculated one from the Alexandria database"}, "values": {"filled_shells": {"K 3p": {"electrons_per_atom": 6.0, "centre_eV": -9.64, "lower_mark_eV": -9.9, "upper_mark_eV": -9.4}, "F 2p": {"electrons_per_atom": 5.8, "centre_eV": -0.32, "lower_mark_eV": -0.7, "upper_mark_eV": -0.1}}, "shares_within_0.3_eV_of_the_valence_band_top_percent": {"F 2p": 98, "the rest": 2}, "shares_within_0.3_eV_of_the_conduction_band_bottom_percent": {"F 2p": 1, "the rest": 99}, "shares_of_the_highest_filled_state_percent": {"F 2p": 99, "the rest": 1}, "shares_of_the_lowest_empty_state_percent": {"the rest": 100}}, "ground_state": {"method": "r²SCAN", "program": "our DFT code", "energy_above_hull_meV_per_atom": 24, "magnetic_order": "none"}, "notes_on_the_results": {"notes": ["The highest energy at which K 3p holds most of the states is −9.34 eV, and the next band begins 8.35 eV above that.", "The rest of the states lies in shells that aren't named, such as most elements' outer s, or in no orbital, as between the atoms. At the conduction-band bottom it is so large that the named shells are a poor description. Most metals' empty p shells aren't projected on, so their neighbours' counts and shares take in part of that weight."]}, "run_times": {"this_property": ["Our DFT code, r²SCAN single point with density of states (12 atoms, 100 k-points, 1,089-point k-mesh for the density of states): 15 s on 16 vCPUs (AMD EPYC)."]}}